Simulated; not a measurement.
{"film": "amorphous In–Sn oxide (In:Sn = 5:1)", "defect": "one added H", "series": "Added H atoms in amorphous In–Sn oxide (In:Sn = 5:1), from site to site", "method": "Plane-wave PAW DFT in our DFT code, at the one k-point (¼, ¼, ¼) and at the film's own fixed lattice. r²SCAN found the structures, with the middle of a smooth cutoff at 330 eV in the searches and then at 540 eV. HSE06, DD-PBE0 and HISS are single points at those structures, at 510 eV. DD-PBE0 has 1/ε∞ = 0.242 of exact exchange, by the film's calculated ε∞, and HISS is a double range-separated hybrid. An even number of electrons was relaxed without spin, and then tested for a lower magnetic state in r²SCAN, but in the hybrids only at saddles with a narrow gap. \"HSE06, relaxed\" is no single point, but has each structure converged again in HSE06. At each charge DFT relaxed starting structures about the site, and for a full shell that stayed there a learned potential proposed more. The lowest form at the site was taken, which needn't be the lowest in the cell. Where hops were searched, it then settled, step by step, into any lower minimum that it reaches with its electrons kept, either over less than 0.2 eV or, if that minimum is no hop away, by a way no higher than its lowest hop. Values are for the settled form unless they say otherwise. H was searched throughout one sphere, of radius 3.5 Å about an O, so its forms lie at different places. At +1 it's a hydroxyl. At −1 it was searched as H⁻ on metal, and separately as a hydroxyl beside two electrons that metals trap within 4.2 Å of the H, and a level takes the lower of those in each method unless it says otherwise. That second search mostly began by drawing two metals together as the O between them made way, or by making room for a lone pair on any Sn, Sb or Ge. It had no learned potential, hops or settling, so how fast its form arises is unknown, and charge 0 wasn't started from it. A hop moves an O or H by over 1.5 Å to another site, or changes what an H is bonded to. It keeps any trapped electrons at every minimum and saddle on its way, and in r²SCAN has a barrier back of at least 0.15 eV. Its barrier is r²SCAN's highest saddle over the start, with no zero-point energy or correction for images. Where it has several, those within 0.1 eV of that one were tested too, and some lower ones, as where its prefactor is large. Its rate adds the waiting time over any of them that lengthens the wait by a quarter or more in some method. An untested one may still be the slowest. A rate is along that one way, and counts no time in any minimum but the start. A hop's end may fall further. A single hop may be undone, so these aren't the activation energies of diffusion. Climbing-image nudged elastic bands (NEBs) ran towards the likeliest neighbouring minima. A saddle was sought at each hump, and any that converged was relaxed down both sides, until saddles, or NEBs with no hump, joined the two ends, or a few rounds had run. The lowest hops found are given, with each sort of end in turn. Rates are from harmonic transition-state theory with quantum modes and no thermal expansion, times Skodje and Truhlar's tunnelling factor for a parabolic barrier. A prefactor is one saddle's rate divided by exp(−barrier/kT), so it includes the zero-point energy, which the barrier leaves out. Every method's rate has r²SCAN's prefactor, in which any other mode within 15 cm⁻¹ of zero counts as 15. The modes are the whole cell's, at the lower cutoff. Structures and charges are r²SCAN's. A metal counts as bonded to O and to H within 2.65 and 2.45 Å for In and 2.6 and 2.35 Å for Sn. A bond to O is broken or made if it passes that by 0.15 Å on both sides. Coordinates are in Å from the O, the vacant site, the H or the middle of two H.", "film's_making": "The film is modelled by 6 cubic and periodic cells of 155 atoms, with no surface and no hydrogen of their own. They're fully oxidised (In at +3, Sn at +4), so no cation dopes them, and they have no carriers. A learned potential cooled each from a melt, at 30 K/ps from 1,900 to 700 K, at no pressure. Its cations began mixed at random, and cells so small can't show whether they would separate. 3 more of this film's cells were dropped for beginning to crystallise. r²SCAN relaxed the cells to zero pressure, though a cube keeps a shear stress, mostly of 1 to 2 GPa, and aged them: it put a vacancy (neutral, and +2) or a proton at each O, or a hydride beside each metal atom, relaxed, undid that and relaxed again, and kept forms that were over 0.04 eV lower with no O–O or metal–metal bond. A wider search can still find lower ones. A sputtered or ALD film isn't made so, and its structure may differ.", "known_errors": "A random sample of defects was repeated, across some tens of amorphous oxides of In or Sn with various other cations. At the same structures, 55 r²SCAN barriers differed in VASP by 0.04 eV (root mean square; 5% of their mean). Against the RPA at the same structures, 227 barriers differed by 14% of their mean in r²SCAN, 8% in HSE06, 7% in DD-PBE0 and 18% in HISS (root mean squares). On average r²SCAN's were 7% lower, and HISS's 7% higher. The following tests are of the same methods in amorphous In–Ga–Zn oxides, and not in this film. At 34 sites r²SCAN's search was repeated with twice the effort and another seed. Of their 50 lowest barriers, 37 stayed within 0.05 eV. The rest moved by a median of 24%, and three several-fold, mostly as the defect began in another form. At the full cutoff and with opposite finite differences, 12 hops' r²SCAN prefactors moved by 0.08 of a decade (root mean square; 20%), but the harmonic approximation itself wasn't tested. Converged again in cells eight times as large, in r²SCAN at the lower cutoff, 61 barriers moved by 0.10 eV (root mean square; 12% of their mean), and most where the defect rearranges the film widely. Nine more had saddles whose filled level lay over r²SCAN's conduction edge or within 0.3 eV of it, and at least four of those ionised. Even with their electrons kept at the defect, the nine fell by 25% on average (17% in HSE06 at those structures), and two by over 75%. ", "lab_check": "Nothing that this method gives for defects in this film has been checked against measurements. Against six measured amorphous oxides with Sn or Mg, HSE06's gaps were on average 31% too narrow, and HISS's and DD-PBE0's 12 and 15% off (root mean squares). What follows is of the same method in oxides of In, Ga and Zn alone. We found no measurement of single hops in a film, or of H⁻'s, so only H⁺'s long-range diffusion was tested. For H⁺ in crystalline In₂O₃, HSE06's diffusivity at 450 °C was 6 times the measured one, within our bar of 30 times, but its activation energy was 44% (0.21 eV) too high, which misses our bar of 25%. In amorphous InGaZnO₄, HSE06's diffusivity (a geometric mean of eight cells) was off from four measured ones by a factor of 12 (from the logarithms' root mean square), within the bar of 30, being about 12 times too low at 100 °C and 19 times too high at 400. Its activation energy was 54% (0.44 eV) over the slope through those four, which misses the bar of 25%, and the other methods' were 46 to 68% over. The search was widened after the first comparison, in which HSE06 had a factor of 14 and 61%. The four are from one study, by way of a later paper's figure, of films rich in H whose ratio we took to be 1:1:1, and don't lie on one line: deuterium's slope up to 200 °C is 0.89 eV, and H's from 300 °C is 1.29. In crystalline ZnO, where we set no bar as measured slopes disagree, HSE06's diffusivity at 300 °C was about 85 times two measured ones, which traps may lower. Models of films' anneals and transistors' drift that were built on like calculations have missed their tests against measurements.", "cell": {"atoms": "In50 Sn10 O95", "side_Å": 12.69, "film's_density_g/cm³": 6.92}, "site": "cell 6, site 113, an O that was chosen at random, apart from its cell's others", "charges": [{"charge": "+1", "start": {"hydrogen_is": "a hydroxyl", "hydrogen": [{"nearest_O_Å": 1.004, "next_O_Å": 1.59, "between_those_O_Å": 2.58, "nearest_O's_metals": "In at 2.08 Å (6 O), In at 2.15 Å (6 O)", "Bader_charge_e": 0.61}]}, "search": "21 relaxations at neighbouring places, 32 NEBs and 37 saddles", "hops": [{"hop": "the proton moves to another O", "saddles_on_the_way": 2, "at_the_highest": "H turns on its O", "H_moves_Å": [2.93], "film's_change": {"furthest_move": "O by 0.54 Å", "move_over_0.5_Å": "1 O and 1 In", "bonds_broken": "1 In–O"}, "saddle": {"its_unstable_mode_moves_most": "H", "hydrogen": [{"nearest_O_Å": 0.965, "next_O_Å": 2.03, "between_those_O_Å": 2.93, "nearest_O's_metals": "In at 2.06 Å (6 O), In at 2.08 Å (6 O)", "Bader_charge_e": 0.57}], "atoms_within_3.5_Å_of_the_moving_H_xyz": "H 0.00 0.00 0.00; O -0.07 0.39 -0.88; O -0.76 -0.73 1.74; In 0.68 -0.96 -2.27; In -0.30 1.40 2.17; O 2.50 -0.37 -0.63; In -1.31 2.03 -1.07; O 0.60 -2.46 -0.77; Sn -0.57 -2.59 0.84; O -0.47 2.84 0.75; O -2.81 0.47 -0.89; O 1.82 1.27 2.16; In -2.90 -0.30 1.10; O -2.36 -2.09 0.06; O 1.83 2.54 -0.65; Sn 3.00 1.32 0.48; O -2.44 1.64 1.85", "imaginary_wavenumber_cm⁻¹": 257}, "end": {"hydrogen_is": "a hydroxyl", "hydrogen": [{"nearest_O_Å": 1.013, "next_O_Å": 1.53, "between_those_O_Å": 2.53, "nearest_O's_metals": "In at 2.18 Å (6 O), In at 2.24 Å (7 O), In at 2.26 Å (6 O)", "Bader_charge_e": 0.61}]}, "end_over_the_start_eV": {"r²SCAN": 0.36, "HSE06": 0.52, "DD-PBE0": 0.51, "HISS": 0.71, "HSE06, relaxed": 0.51}, "barrier_eV": {"r²SCAN": 0.6, "HSE06": 0.6, "DD-PBE0": 0.6, "HISS": 0.58, "HSE06, relaxed": 0.6}, "barrier's_range_across_methods": {"eV": 0.02, "percent_of_their_mean": 3}, "repeats": [{"method": "Exact exchange with RPA correlation in our DFT code, on r²SCAN's orbitals, with a screening cutoff of 200 eV and at the same k-point and structures. The program warns of so coarse a mesh, but in one InGaZnO₄ cell a 2×2×2 one moved a level and two barriers by under 0.01 eV (about 1% of a barrier).", "barrier_eV": 0.57}], "zero-point_change_eV": -0.03, "other_saddles_that_slow_it": [{"over_r²SCAN's_highest_eV": {"r²SCAN": -0.11, "HSE06": 0.02, "DD-PBE0": 0.01, "HISS": 0.23}, "imaginary_wavenumber_cm⁻¹": 487, "zero-point_change_eV": -0.15, "prefactor_THz": {"100 °C": 710.0, "250 °C": 260.0, "400 °C": 160.0}}], "rates": {"100 °C": {"prefactor_THz": 27.0, "log10_of_the_rate_per_second": {"r²SCAN": 5.4, "HSE06": 5.3, "DD-PBE0": 5.3, "HISS": 3.9, "HSE06, relaxed": 5.3}, "range_in_decades": 1.5, "H's_rate_over_D's": 1.3}, "250 °C": {"prefactor_THz": 28.0, "log10_of_the_rate_per_second": {"r²SCAN": 7.7, "HSE06": 7.6, "DD-PBE0": 7.6, "HISS": 6.6, "HSE06, relaxed": 7.6}, "range_in_decades": 1.1, "H's_rate_over_D's": 1.2}, "400 °C": {"prefactor_THz": 29.0, "log10_of_the_rate_per_second": {"r²SCAN": 9.0, "HSE06": 8.9, "DD-PBE0": 8.9, "HISS": 8.1, "HSE06, relaxed": 8.9}, "range_in_decades": 0.9, "H's_rate_over_D's": 1.2}}, "notes": ["Its rates, and H's over D's (in r²SCAN), count the other saddle given too, while the barrier and the prefactor beside them are those of r²SCAN's highest alone. A height over it is from single points at both saddles, as the search left them, with spin tested only at a narrow gap. Relaxed HSE06 takes HSE06's."]}, {"hop": "the proton moves to another O", "saddles_on_the_way": 1, "H_moves_Å": [3.65], "film's_change": {"furthest_move": "O by 0.57 Å", "move_over_0.5_Å": "1 O", "bonds_broken": "2 In–O"}, "saddle": {"its_unstable_mode_moves_most": "H", "hydrogen": [{"nearest_O_Å": 0.973, "next_O_Å": 2.12, "between_those_O_Å": 2.62, "nearest_O's_metals": "Sn at 2.09 Å (6 O), In at 2.18 Å (6 O), In at 2.61 Å (6 O)", "Bader_charge_e": 0.57}], "atoms_within_3.5_Å_of_the_moving_H_xyz": "H 0.00 0.00 0.00; O 0.16 -0.47 -0.84; O -2.07 0.05 0.44; In -1.10 1.79 -0.48; Sn 1.46 -1.76 0.16; O 0.13 1.93 1.27; O 0.23 -1.75 1.76; O 2.49 0.01 0.73; In 1.40 0.26 -2.47; O 0.64 2.20 -1.73; In -1.86 -1.81 1.40; O -2.05 0.79 -2.27; O -1.88 -2.55 -0.67; O 2.55 -1.31 -1.57; In -2.97 -0.96 -1.37; In 2.28 2.14 1.38"}, "end": {"hydrogen_is": "a hydroxyl", "hydrogen": [{"nearest_O_Å": 0.968, "next_O_Å": 2.04, "between_those_O_Å": 2.75, "nearest_O's_metals": "In at 2.20 Å (5 O), In at 2.23 Å (6 O), Sn at 2.48 Å (6 O)", "Bader_charge_e": 0.56}]}, "end_over_the_start_eV": {"r²SCAN": 0.44, "HSE06": 0.44, "DD-PBE0": 0.44, "HISS": 0.42, "HSE06, relaxed": 0.44}, "barrier_eV": {"r²SCAN": 1.37, "HSE06": 1.42, "DD-PBE0": 1.42, "HISS": 1.51, "HSE06, relaxed": 1.4}, "barrier's_range_across_methods": {"eV": 0.14, "percent_of_their_mean": 10}, "notes": ["It has no rates, as the start or the saddle has another imaginary mode, or the saddle none."]}, {"hop": "the proton moves to another O", "saddles_on_the_way": 1, "H_moves_Å": [3.74], "film's_change": {"furthest_move": "O by 0.90 Å", "move_over_0.5_Å": "2 O and 1 In", "bonds_broken": "4 In–O", "bonds_made": "1 In–O"}, "saddle": {"its_unstable_mode_moves_most": "H", "hydrogen": [{"nearest_O_Å": 1.218, "next_O_Å": 1.26, "between_those_O_Å": 2.45, "nearest_O's_metals": "Sn at 2.10 Å (6 O), In at 2.20 Å (6 O), In at 2.32 Å (7 O)", "Bader_charge_e": 0.59}], "atoms_within_3.5_Å_of_the_moving_H_xyz": "H 0.00 0.00 0.00; O 0.07 -0.25 1.19; O 0.15 0.54 -1.13; In 1.91 0.92 0.42; O -2.20 0.87 0.06; In -1.71 -0.34 -1.64; O 0.41 2.53 0.84; In -1.02 1.45 2.08; In -0.66 2.66 -0.97; O 2.52 -1.38 0.94; Sn 1.16 -1.56 2.42; O 1.56 -1.85 -1.96; O -1.42 -2.39 -1.63; In -3.11 -0.94 1.01; O 2.30 0.60 2.53; O 3.30 0.32 -1.01", "imaginary_wavenumber_cm⁻¹": 1142}, "end": {"hydrogen_is": "a hydroxyl", "hydrogen": [{"nearest_O_Å": 1.01, "next_O_Å": 1.55, "between_those_O_Å": 2.54, "nearest_O's_metals": "In at 2.09 Å (5 O), In at 2.32 Å (6 O)", "Bader_charge_e": 0.6}]}, "end_over_the_start_eV": {"r²SCAN": 0.78, "HSE06": 0.87, "DD-PBE0": 0.87, "HISS": 1.01}, "barrier_eV": {"r²SCAN": 1.65, "HSE06": 1.84, "DD-PBE0": 1.83, "HISS": 2.13, "HSE06, relaxed": 1.82}, "barrier's_range_across_methods": {"eV": 0.48, "percent_of_their_mean": 26}, "zero-point_change_eV": -0.18, "rates": {"100 °C": {"prefactor_THz": 6200.0, "log10_of_the_rate_per_second": {"r²SCAN": -6.5, "HSE06": -9.1, "DD-PBE0": -8.9, "HISS": -13.0, "HSE06, relaxed": -8.8}, "range_in_decades": 6.5, "H's_rate_over_D's": 5.8}, "250 °C": {"prefactor_THz": 1200.0, "log10_of_the_rate_per_second": {"r²SCAN": -0.8, "HSE06": -2.7, "DD-PBE0": -2.6, "HISS": -5.4, "HSE06, relaxed": -2.5}, "range_in_decades": 4.6, "H's_rate_over_D's": 3.1}, "400 °C": {"prefactor_THz": 550.0, "log10_of_the_rate_per_second": {"r²SCAN": 2.4, "HSE06": 0.9, "DD-PBE0": 1.0, "HISS": -1.2, "HSE06, relaxed": 1.1}, "range_in_decades": 3.6, "H's_rate_over_D's": 2.4}}, "notes": ["At the end, relaxing in HSE06 led to another structure, with a move of 0.6 Å, so that has no value."]}]}, {"charge": "−1", "start": {"hydrogen_is": "H on metal", "hydrogen": [{"nearest_O_Å": 2.531, "its_metals": "In at 1.78 Å (5 O), In at 2.24 Å (6 O)", "Bader_charge_e": -0.42}]}, "search": "22 relaxations at neighbouring places, 12 NEBs and 20 saddles", "ionising": "It can give electrons to the conduction band, as it becomes a hydroxyl. In r²SCAN the lowest such way found has its top 0.90 eV over the start. That is only an upper bound, and has no rate, since the band lies well over its true edge at this k-point.", "hops": [{"hop": "H moves among the metals", "saddles_on_the_way": 1, "H_moves_Å": [2.19], "film's_change": {"furthest_move": "O by 1.50 Å", "move_over_0.5_Å": "2 O and 1 In", "bonds_broken": "1 In–O", "bonds_made": "3 In–O"}, "saddle": {"its_unstable_mode_moves_most": "H", "hydrogen": [{"nearest_O_Å": 2.358, "its_metals": "In at 2.02 Å (6 O), In at 2.24 Å (6 O)", "Bader_charge_e": -0.46}], "atoms_within_3.5_Å_of_the_moving_H_xyz": "H 0.00 0.00 0.00; In 0.36 -0.68 -1.87; In 0.16 -1.98 1.02; O 1.87 -1.40 -0.33; O -1.65 0.31 -1.82; In -1.37 2.04 -0.70; O -2.10 -1.02 1.20; O -1.66 1.86 1.39; O -1.08 -2.55 -0.89; In 3.00 0.39 -0.38; O 2.08 2.30 -0.34; O 1.90 0.66 -2.49; In -2.88 -1.28 -0.77; O 1.16 -1.48 2.84", "imaginary_wavenumber_cm⁻¹": 176}, "end": {"hydrogen_is": "H on metal", "hydrogen": [{"nearest_O_Å": 2.51, "its_metals": "In at 1.89 Å (5 O), In at 2.28 Å (5 O)", "Bader_charge_e": -0.47}]}, "end_over_the_start_eV": {"r²SCAN": 0.42, "HSE06": 0.57, "DD-PBE0": 0.56, "HISS": 0.76, "HSE06, relaxed": 0.57}, "barrier_eV": {"r²SCAN": 0.59, "HSE06": 0.77, "DD-PBE0": 0.76, "HISS": 1.0, "HSE06, relaxed": 0.77}, "barrier's_range_across_methods": {"eV": 0.41, "percent_of_their_mean": 52}, "repeats": [{"method": "Exact exchange with RPA correlation in our DFT code, on r²SCAN's orbitals, with a screening cutoff of 200 eV and at the same k-point and structures. The program warns of so coarse a mesh, but in one InGaZnO₄ cell a 2×2×2 one moved a level and two barriers by under 0.01 eV (about 1% of a barrier).", "barrier_eV": 0.75}], "zero-point_change_eV": -0.1, "rates": {"100 °C": {"prefactor_THz": 150.0, "log10_of_the_rate_per_second": {"r²SCAN": 6.2, "HSE06": 3.8, "DD-PBE0": 4.0, "HISS": 0.7, "HSE06, relaxed": 3.7}, "range_in_decades": 5.5, "H's_rate_over_D's": 1.4}, "250 °C": {"prefactor_THz": 91.0, "log10_of_the_rate_per_second": {"r²SCAN": 8.3, "HSE06": 6.6, "DD-PBE0": 6.7, "HISS": 4.3, "HSE06, relaxed": 6.5}, "range_in_decades": 3.9, "H's_rate_over_D's": 1.3}, "400 °C": {"prefactor_THz": 73.0, "log10_of_the_rate_per_second": {"r²SCAN": 9.4, "HSE06": 8.1, "DD-PBE0": 8.2, "HISS": 6.4, "HSE06, relaxed": 8.1}, "range_in_decades": 3.0, "H's_rate_over_D's": 1.2}}}, {"hop": "H moves among the metals", "saddles_on_the_way": 1, "H_moves_Å": [2.46], "film's_change": {"furthest_move": "O by 1.59 Å", "move_over_0.5_Å": "1 O and 1 In", "bonds_broken": "2 In–O", "bonds_made": "2 In–O"}, "saddle": {"its_unstable_mode_moves_most": "H", "hydrogen": [{"nearest_O_Å": 2.552, "its_metals": "In at 1.95 Å (5 O)", "Bader_charge_e": -0.48}], "atoms_within_3.5_Å_of_the_moving_H_xyz": "H 0.00 0.00 0.00; In -1.75 -0.11 0.85; O -0.24 0.06 2.54; In 0.06 -2.55 -0.66; O -2.04 -1.60 -0.62; O -2.24 1.44 -0.52; O 1.17 -2.18 1.12; In 1.41 1.25 2.04; O -0.18 2.71 1.52; O 1.53 -1.79 -2.13; O 3.21 -0.04 -0.17; O 1.87 1.74 -2.18; In -1.53 1.66 -2.57; O -1.97 -1.99 2.04; In 0.03 -2.01 2.84", "imaginary_wavenumber_cm⁻¹": 128}, "end": {"hydrogen_is": "H on metal", "hydrogen": [{"nearest_O_Å": 2.659, "its_metals": "In at 1.79 Å (5 O)", "Bader_charge_e": -0.4}]}, "end_over_the_start_eV": {"r²SCAN": 0.38, "HSE06": 0.46, "DD-PBE0": 0.46, "HISS": 0.56, "HSE06, relaxed": 0.47}, "barrier_eV": {"r²SCAN": 0.85, "HSE06": 0.98, "DD-PBE0": 0.97, "HISS": 1.15, "HSE06, relaxed": 0.98}, "barrier's_range_across_methods": {"eV": 0.3, "percent_of_their_mean": 30}, "zero-point_change_eV": -0.08, "rates": {"100 °C": {"prefactor_THz": 150.0, "log10_of_the_rate_per_second": {"r²SCAN": 2.7, "HSE06": 0.9, "DD-PBE0": 1.0, "HISS": -1.3, "HSE06, relaxed": 1.0}, "range_in_decades": 4.0, "H's_rate_over_D's": 1.4}, "250 °C": {"prefactor_THz": 100.0, "log10_of_the_rate_per_second": {"r²SCAN": 5.8, "HSE06": 4.6, "DD-PBE0": 4.6, "HISS": 2.9, "HSE06, relaxed": 4.6}, "range_in_decades": 2.9, "H's_rate_over_D's": 1.3}, "400 °C": {"prefactor_THz": 84.0, "log10_of_the_rate_per_second": {"r²SCAN": 7.6, "HSE06": 6.6, "DD-PBE0": 6.6, "HISS": 5.3, "HSE06, relaxed": 6.6}, "range_in_decades": 2.2, "H's_rate_over_D's": 1.2}}}]}], "note_on_the_runs": "A run of rough relaxations has up to four, with the time of all and the steps of the longest.", "run_times": ["rough r²SCAN relaxations of a search, in our DFT code, 12 runs (156 atoms): 99 to 1,886 s each on 4 vCPUs (AMD EPYC, Intel Xeon).", "rough r²SCAN bands, with their saddles and descents, in our DFT code, 44 runs (156 atoms): 251 to 6,904 s each on 4 vCPUs (AMD EPYC, Intel Xeon).", "r²SCAN saddle search and single point, in our DFT code, 6 runs (156 atoms): 235 to 894 s each on 8 vCPUs (AMD EPYC, Intel Xeon).", "single points in HSE06, DD-PBE0, HISS, with the search for lower states, in our DFT code, 10 runs (156 atoms): 555 to 1,876 s each on 16 vCPUs (AMD EPYC, Intel Xeon).", "HSE06 saddle search and single point, in our DFT code, 5 runs (156 atoms): 600 to 1,048 s each on 16 vCPUs (AMD EPYC, Intel Xeon).", "r²SCAN relaxation and single point, in our DFT code, 5 runs (156 atoms): 234 to 530 s each on 8 vCPUs (Intel Xeon).", "HSE06 relaxation and single point, in our DFT code, 5 runs (156 atoms): 427 to 833 s each on 16 vCPUs (AMD EPYC, Intel Xeon).", "the whole cell's rough r²SCAN force constants, by finite differences, in our DFT code, 7 runs (156 atoms): 166 to 205 s each on one H100.", "single point with r²SCAN, then the RPA, in our DFT code, 4 runs (156 atoms): 82 to 87 s each on one H100.", "the whole cell's rough r²SCAN force constants, by finite differences, in our DFT code (156 atoms): 4,352 s on 16 vCPUs (Intel Xeon).", "single points in r²SCAN, HSE06, DD-PBE0, HISS, with the search for lower states, in our DFT code, 2 runs (156 atoms): 41 to 43 s each on one H100."]}